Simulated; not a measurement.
{"formula": "GaGeSb", "space_group": "P-3m1", "property": "phonon spectrum", "method": {"name": "harmonic phonons by finite displacements in r²SCAN+rVV10", "program": "The DFT code for the forces and phonopy 4.13 for the interpolation, with our own scripts for the force constants and sums", "known_error": "In our tests on crystals that r²SCAN makes metals without moments, the entropy at 298 K was typically 2% from the measured one and at worst 13% too low (13 crystals), the highest optical frequency at Γ, without any longitudinal shift, typically 4% and at worst 14% (14), and the zone's boundary wasn't tested."}, "notes": ["The force constants are from frozen waves at 4 distinct wavevectors, on a superlattice that is at least 8 Å across.", "The electrons are smeared by 0.15 eV, which weakens any anomaly that comes from the Fermi surface.", "On a superlattice under 10 Å across the displacements may be off by 5% or more, since it has few of the long waves on which they rest.", "The sums over the modes are given whether or not the crystal survives to each temperature, and leave out anharmonicity, thermal expansion and the electrons' part.", "The k-points can move a metal's low modes far: in our tests a denser mesh raised one by half in one metal, and made a large imaginary one real in another.", "An instability that the Fermi surface causes between the calculated wavevectors could be missed, as could a weak one to a uniform strain.", "The Debye temperature is that of a Debye spectrum with the same mean frequency, and can lie far from the usual one, which rests on the sound waves.", "The dispersion's lines are in the reciprocal axes of the conventional cell, and run from Γ up to the wave that doubles the primitive cell. A point with * is interpolated, which is least sure for the lowest branches, and can make a real mode imaginary. On a superlattice under 10 Å across, a low mode with * can be off by half or more, as one was in our test of HfVGe.", "The values leave out spin–orbit coupling."], "caution": "Some of these results are doubtful; see the notes after them.", "values": {"has_imaginary_modes": false, "highest_frequency_cm-1": 256, "optical_frequencies_at_gamma_cm-1": [43, 43, 46, 46, 126, 152, 209, 221, 221, 222, 222, 242, 252, 252, 253], "frequencies_at_zone_boundary_cm-1": {"A": [31, 31, 35, 35, 46, 46, 73, 76, 171, 205, 222, 222, 222, 222, 242, 252, 252, 256], "L": [42, 49, 54, 74, 75, 84, 150, 171, 185, 191, 201, 207, 218, 218, 226, 236, 236, 253], "M": [48, 52, 60, 74, 76, 78, 143, 169, 181, 194, 204, 208, 218, 218, 223, 233, 236, 252]}, "dispersion_cm-1": {"(ζ, 0, 0)": {"ζ = 0": [0, 0, 0, 43, 43, 46, 46, 126, 152, 209, 221, 221, 222, 222, 242, 252, 252, 253], "ζ = 1/8*": [18, 18, 43, 45, 51, 58, 65, 125, 151, 208, 221, 221, 222, 222, 240, 249, 250, 253], "ζ = 1/4*": [32, 39, 48, 60, 72, 83, 95, 131, 155, 205, 219, 220, 220, 221, 234, 243, 244, 253], "ζ = 3/8*": [43, 52, 59, 67, 70, 89, 126, 154, 171, 197, 212, 215, 218, 219, 226, 236, 238, 252], "ζ = 1/2": [48, 52, 60, 74, 76, 78, 143, 169, 181, 194, 204, 208, 218, 218, 223, 233, 236, 252]}, "(ζ, ζ, 0)": {"ζ = 0": [0, 0, 0, 43, 43, 46, 46, 126, 152, 209, 221, 221, 222, 222, 242, 252, 252, 253], "ζ = 1/6*": [35, 53, 57, 69, 77, 80, 101, 137, 156, 203, 215, 218, 220, 223, 233, 239, 243, 252], "ζ = 1/4*": [47, 62, 64, 83, 85, 102, 132, 159, 169, 190, 202, 207, 221, 225, 229, 230, 235, 252], "ζ = 1/3*": [55, 55, 59, 94, 94, 120, 146, 171, 171, 175, 196, 196, 224, 224, 229, 229, 230, 252], "ζ = 1/2": [48, 52, 60, 74, 76, 78, 143, 169, 181, 194, 204, 208, 218, 218, 223, 233, 236, 252]}, "(0, 0, ζ)": {"ζ = 0": [0, 0, 0, 43, 43, 46, 46, 126, 152, 209, 221, 221, 222, 222, 242, 252, 252, 253], "ζ = 1/8*": [10, 10, 19, 43, 43, 46, 46, 120, 157, 209, 222, 222, 222, 222, 242, 252, 252, 254], "ζ = 1/4*": [18, 18, 38, 41, 41, 46, 46, 107, 164, 207, 222, 222, 222, 222, 242, 252, 252, 255], "ζ = 3/8*": [26, 26, 38, 38, 46, 46, 56, 91, 169, 205, 222, 222, 222, 222, 242, 252, 252, 256], "ζ = 1/2": [31, 31, 35, 35, 46, 46, 73, 76, 171, 205, 222, 222, 222, 222, 242, 252, 252, 256]}}, "density_of_states": {"bin_width_cm-1": 20, "percent_of_modes": [0, 3, 13, 11, 7, 2, 3, 4, 7, 5, 12, 23, 10]}, "mean_frequency_cm-1": 157, "mean_frequency_by_element_cm-1": {"Ga": 169, "Ge": 170, "Sb": 132}, "debye_temperature_of_the_mean_frequency_K": 302, "widest_gap_cm-1": 0, "zero_point_energy_meV_per_atom": 29.2, "vibrational_free_energy_meV_per_atom": {"50 K": 28, "100 K": 23, "200 K": 1, "298 K": -32, "600 K": -176, "1000 K": -426}, "vibrational_entropy_J_per_K_mol_atoms": {"50 K": 5.6, "100 K": 14.0, "200 K": 27.6, "298 K": 36.7, "600 K": 53.6, "1000 K": 66.2}, "isochoric_heat_capacity_J_per_K_mol_atoms": {"50 K": 8.4, "100 K": 16.3, "200 K": 22.0, "298 K": 23.5, "600 K": 24.6, "1000 K": 24.8}, "isochoric_specific_heat_at_298_K_J_per_g_K": 0.267, "mean_on_site_force_constant_N_per_m": {"Ga": 141, "Ge": 146, "Sb": 163}, "rms_displacement_along_one_axis_at_298_K_Å": {"Ga": 0.118, "Ge": 0.105, "Sb": 0.11}, "rms_displacement_along_one_axis_at_0_K_Å": {"Ga": 0.046, "Ge": 0.044, "Sb": 0.04}, "rms_displacement_by_axis_at_298_K_Å": {"Ga": {"c": 0.11, "perpendicular to c": 0.121}, "Ge": {"c": 0.109, "perpendicular to c": 0.103}, "Sb": {"c": 0.108, "perpendicular to c": 0.112}}}, "structure": {"cell": {"a": 4.217, "c": 10.378}, "sites": [["Ga", "2c", 0, 0, 0.1177], ["Ge", "2d", "1/3", "2/3", 0.465], ["Sb", "2d", "1/3", "2/3", 0.2107]], "relaxed_in": "r²SCAN+rVV10", "starting_structure": "a calculated one from the Alexandria database"}, "ground_state": {"method": "r²SCAN+rVV10", "program": "dft", "energy_above_hull_meV_per_atom": 83, "magnetic_order": "none"}, "notes_on_the_results": {"notes": ["The zone's boundary is listed only where a wave doubles the cell. The softest mode there has 61% of its kinetic energy on Sb and 39% on Ga, and moves the atoms mostly perpendicular to c.", "The spectrum has no gap wider than 6 cm⁻¹.", "It's calculated as a metal, without LO–TO splitting, so if the real crystal has a gap, the top of each band of modes may be too low."]}, "run_times": {"this_property": ["r²SCAN+rVV10 single point (6 atoms, 576 k-points): 18 s on 4 vCPUs (AMD EPYC).", "r²SCAN+rVV10 single point, 23 runs: from 17 s (6 atoms, 576 k-points) to 48 s (12 atoms, 288 k-points) on 16 vCPUs (AMD EPYC), summing to 11 min.", "phonopy, phonon spectrum and thermal properties from given force constants (6 atoms): 1 s on 4 vCPUs (AMD EPYC).", "phonopy, phonon density of states from given force constants (6 atoms): 2 s on 4 vCPUs (AMD EPYC).", "phonopy, phonon dispersion from given force constants (6 atoms): 1 s on 4 vCPUs (AMD EPYC).", "Together these used 3.0 vCPU-hours."]}}